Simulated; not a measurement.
{"material": "amorphous SiO₂/largely crystalline HfO₂ with an oxide layer of 50% Ba and 50% Rb", "family": "dipole layers between amorphous silica and largely crystalline hafnia", "design": {"dopant": "Ba", "codopant": "Rb", "share": 50}, "added_cations_1e14_per_cm2": {"Ba": 3.63, "Rb": 3.63}, "method": "Learned potentials made this structure. NEP89 quenched the two films, and PET-MAD relaxed them, and then, with every mass set to 25 u, melted the middle of the stack at 5000 K, held it at 3200 K for 4.5 ps, cooled it to 1400 K in 9 ps and then to 100 K, and relaxed it. r²SCAN at 500 eV (PAW, Γ point, dipole correction) then relaxed it for up to 12 steps, towards 0.12 eV/Å. Atoms tagged 0 stayed where the potentials put them, and those tagged 2 moved as one body. The undoped stacks' and crystalline oxides' values were calculated beforehand in the DFT code, with the same PAW files. A threshold shift is the vacuum step of a blank, which is the same stack with a layer of HfO₂, less this stack's.", "check_against_measurements": "This method missed its check: for six elements, differences between mean shifts were 0.32 V off, where 0.25 was allowed and predicting no change gives 0.44. That supports a large change's direction, and not its size. The other quantities are unchecked. No measured shift was compared for Ba. No measured shift was compared for Rb.", "limits": "There is no silicon channel, gate metal or fixed charge, and the layer was put at the interface by hand. The potentials have no explicit long-range electrostatics. PET-MAD's energies favour large dipoles more than r²SCAN's do, so it probably exaggerates differences between layers. The slab's free faces can set its gap. The melt's height is fixed by an assumed volume for each oxide, which the added thickness mostly repeats.", "note": "This is one small glass. Its step scatters from glass to glass by 0.6 to 1.2 V, depending on the layer, so only the mean of many is a prediction. A state's shares are as the DFT code divides it among the atoms, and another division would give other shares.", "zero_of_the_shifts": "The blank only adds HfO₂ to HfO₂, which should shift nothing, yet its vacuum step lies 0.26 ± 0.05 V from that of the stack with no layer, for an unknown cause. So the zero of these shifts is unsure by about that much, and those from the blank were mostly more negative than the measured ones.", "threshold_shift_of_all_cells_V": {"mean": -1.64, "standard_error": 0.106, "cells": 126, "mean_from_the_stack_with_no_layer": -1.378}, "r2SCAN": {"vacuum_step_hafnia_less_silica_eV": 0.295, "slab_gap_eV": 3.405, "highest_filled_state_shares": {"Si": 0.0, "O": 0.92, "Hf": 0.03, "Rb": 0.01, "Ba": 0.04}, "lowest_empty_state_shares": {"Si": 0.24, "O": 0.72, "Hf": 0.0, "Rb": 0.03, "Ba": 0.01}, "threshold_shift_V": -2.437, "largest_force_left_eV_per_angstrom": 0.125, "dopants": {"Ba": {"effective_coordination_number": 5.15, "oxygen_bond_angstrom": 2.691, "share_of_its_oxygens_on_Si": 0.44, "share_of_its_oxygens_on_Hf": 0.61}, "Rb": {"effective_coordination_number": 6.28, "oxygen_bond_angstrom": 2.938, "share_of_its_oxygens_on_Si": 0.88, "share_of_its_oxygens_on_Hf": 0.21}}, "Si_O_Si_bridges": 42, "oxygens_on_one_Si": 11, "O_O_bonds": 0}, "structure_from_the_learned_potentials": {"cell_angstrom": [10.5, 10.5, 30.0], "elements": "Si Si O O O Si O Si Si O O Si O O Si O O O O O O Si O O Si Si Si Si O O O Si O O O O Si O Si O O O O O Si O O O Si O O Si O Si O O Si O O O Si O Si O O O O O Si O Si O Hf O Hf O O O O O O O O O Hf Hf Hf Hf O O O O O O O Hf Hf Hf O O O O O Hf Hf O O O O Hf O Hf O O O Hf O Hf Hf O Hf O O Hf O O O O Hf Hf Hf O Hf O O O O O Hf O Hf O O O O O Rb O Rb Ba O O Ba Rb O Ba Ba Rb", "tags": "11010011101110000100101101000010011000100000001101111100010111110011101111111111112121212122211211222122222122221212212212121221212111212111122211111111111111", "positions_angstrom": [[9.308, 6.057, 11.806], [5.651, 7.474, 9.656], [6.332, 1.3, 5.366], [6.331, 3.444, 13.549], [5.314, 8.679, 8.573], [4.929, 1.329, 6.22], [2.47, 0.876, 11.872], [8.597, 3.907, 10.68], [10.034, 10.346, 15.739], [9.841, 3.925, 7.093], [3.734, 2.952, 12.892], [5.379, 0.402, 14.006], [1.087, 2.41, 13.612], [1.359, 10.039, 5.612], [8.41, 9.022, 7.56], [3.289, 8.158, 5.793], [5.456, 6.79, 6.589], [7.952, 5.163, 11.537], [3.045, 9.826, 7.805], [9.927, 9.384, 7.131], [4.442, 6.479, 10.178], [8.284, 3.799, 7.555], [3.316, 8.834, 11.697], [8.21, 9.576, 11.982], [10.483, 0.13, 6.258], [6.016, 8.51, 15.546], [7.74, 1.018, 6.14], [6.879, 6.454, 7.284], [4.402, 2.863, 6.3], [0.426, 1.409, 7.128], [1.106, 10.166, 15.742], [3.821, 6.833, 6.572], [3.861, 0.31, 5.529], [4.858, 1.703, 14.85], [7.036, 0.487, 13.972], [8.003, 7.577, 6.955], [0.567, 2.962, 7.519], [3.082, 6.84, 8.05], [1.038, 4.074, 10.219], [7.867, 2.301, 7.127], [8.279, 9.181, 9.152], [9.19, 0.723, 5.387], [6.716, 6.516, 8.903], [3.444, 5.372, 5.945], [4.472, 10.071, 8.579], [1.948, 3.514, 6.945], [7.238, 8.446, 14.37], [4.268, 0.192, 10.037], [2.856, 9.693, 6.175], [9.995, 6.1, 13.194], [8.655, 2.544, 11.395], [3.347, 5.775, 9.193], [6.501, 8.093, 10.875], [7.98, 9.678, 13.625], [8.104, 3.951, 9.146], [0.556, 2.949, 9.137], [3.469, 4.04, 6.895], [2.651, 6.998, 16.193], [7.447, 10.14, 6.922], [4.939, 9.552, 14.768], [4.864, 3.236, 14.068], [4.945, 0.389, 12.462], [2.239, 2.361, 12.554], [1.918, 5.369, 9.796], [3.98, 4.497, 8.4], [5.157, 0.792, 7.753], [1.876, 3.362, 11.316], [6.38, 9.284, 16.905], [3.695, 10.332, 11.546], [7.414, 4.981, 6.859], [8.051, 8.603, 10.692], [9.168, 7.424, 10.925], [7.658, 6.722, 20.54], [7.74, 0.043, 18.976], [7.529, 1.429, 20.487], [5.597, 4.775, 17.566], [0.765, 2.44, 18.854], [5.922, 8.002, 20.978], [5.924, 0.091, 20.699], [2.475, 0.078, 20.36], [4.547, 0.051, 18.58], [9.41, 2.351, 20.898], [2.412, 9.522, 24.626], [4.531, 7.724, 18.758], [2.41, 2.838, 23.1], [2.417, 3.734, 19.083], [5.91, 8.087, 23.106], [4.095, 5.674, 16.491], [4.16, 6.684, 22.62], [5.891, 2.614, 20.981], [9.412, 9.519, 24.63], [7.66, 9.206, 22.813], [2.41, 1.462, 24.572], [0.284, 7.62, 18.656], [2.364, 7.502, 20.867], [4.162, 0.173, 24.197], [9.251, 9.024, 18.706], [9.605, 3.787, 18.997], [2.411, 6.713, 24.575], [0.661, 9.206, 22.81], [0.663, 6.685, 22.619], [4.179, 2.581, 18.907], [0.66, 3.956, 22.807], [5.91, 2.839, 23.1], [7.662, 0.172, 24.198], [2.408, 4.271, 24.626], [7.659, 6.686, 22.619], [9.339, 1.28, 15.985], [4.159, 1.435, 22.616], [7.661, 5.422, 24.199], [0.663, 1.434, 22.614], [9.411, 2.838, 23.1], [9.39, 7.913, 20.98], [5.912, 4.267, 24.629], [7.611, 7.829, 18.891], [4.16, 5.422, 24.201], [7.662, 1.434, 22.615], [5.946, 9.229, 19.042], [0.661, 5.422, 24.198], [9.411, 6.709, 24.573], [0.846, 1.228, 20.514], [4.161, 3.956, 22.812], [6.096, 5.496, 20.514], [9.411, 8.088, 23.104], [2.6, 4.51, 17.313], [4.164, 9.209, 22.809], [9.411, 1.458, 24.568], [3.779, 4.99, 19.861], [2.412, 8.089, 23.103], [4.165, 1.11, 20.361], [0.662, 0.173, 24.196], [9.414, 9.2, 16.757], [4.266, 6.786, 20.47], [2.457, 2.616, 20.976], [5.91, 9.516, 24.634], [7.555, 2.931, 19.019], [9.411, 4.269, 24.627], [10.334, 10.308, 19.666], [5.652, 3.979, 19.309], [9.043, 5.404, 20.099], [0.515, 6.715, 20.405], [5.912, 1.456, 24.567], [7.661, 3.956, 22.81], [5.908, 6.708, 24.575], [5.42, 7.052, 15.656], [0.896, 4.912, 19.696], [5.678, 2.617, 10.754], [9.449, 9.906, 14.208], [4.167, 6.771, 13.128], [2.496, 9.138, 17.721], [4.188, 4.385, 14.967], [9.582, 4.34, 17.199], [9.04, 2.984, 13.991], [0.788, 9.106, 12.472], [10.115, 4.803, 10.72], [6.929, 1.458, 16.845], [0.25, 6.39, 16.178], [2.111, 2.133, 16.059]]}, "structure_after_r2SCAN": {"cell_angstrom": [10.5, 10.5, 30.0], "elements": "Si Si O O O Si O Si Si O O Si O O Si O O O O O O Si O O Si Si Si Si O O O Si O O O O Si O Si O O O O O Si O O O Si O O Si O Si O O Si O O O Si O Si O O O O O Si O Si O Hf O Hf O O O O O O O O O Hf Hf Hf Hf O O O O O O O Hf Hf Hf O O O O O Hf Hf O O O O Hf O Hf O O O Hf O Hf Hf O Hf O O Hf O O O O Hf Hf Hf O Hf O O O O O Hf O Hf O O O O O Rb O Rb Ba O O Ba Rb O Ba Ba Rb", "tags": "11010011101110000100101101000010011000100000001101111100010111110011101111111111112121212122211211222122222122221212212212121221212111212111122211111111111111", "positions_angstrom": [[9.418, 6.02, 11.782], [5.667, 7.492, 9.671], [6.332, 1.3, 5.366], [6.329, 3.424, 13.374], [5.314, 8.679, 8.573], [4.929, 1.329, 6.22], [2.557, 0.636, 12.029], [8.634, 3.862, 10.68], [10.168, 10.141, 15.756], [9.841, 3.925, 7.093], [3.751, 2.778, 12.933], [5.587, 0.286, 13.963], [1.096, 2.344, 13.56], [1.359, 10.039, 5.612], [8.41, 9.022, 7.56], [3.289, 8.158, 5.793], [5.456, 6.79, 6.589], [8.038, 5.126, 11.565], [3.045, 9.826, 7.805], [9.927, 9.384, 7.131], [4.484, 6.457, 10.159], [8.284, 3.799, 7.555], [3.631, 8.635, 11.689], [8.351, 9.442, 11.989], [10.483, 0.13, 6.258], [6.143, 8.374, 15.537], [7.74, 1.018, 6.14], [6.879, 6.454, 7.284], [4.402, 2.863, 6.3], [0.426, 1.409, 7.128], [1.251, 10.036, 15.829], [3.821, 6.833, 6.572], [3.861, 0.31, 5.529], [5.087, 1.6, 14.809], [7.249, 0.335, 13.951], [8.003, 7.577, 6.955], [0.567, 2.962, 7.519], [3.082, 6.84, 8.05], [1.119, 3.975, 10.263], [7.867, 2.301, 7.127], [8.279, 9.181, 9.152], [9.19, 0.723, 5.387], [6.716, 6.516, 8.903], [3.444, 5.372, 5.945], [4.472, 10.071, 8.579], [1.948, 3.514, 6.945], [7.374, 8.296, 14.359], [4.245, 0.16, 10.046], [2.856, 9.693, 6.175], [10.107, 6.11, 13.161], [8.637, 2.472, 11.34], [3.363, 5.778, 9.21], [6.584, 8.057, 10.868], [8.193, 9.498, 13.628], [8.104, 3.951, 9.146], [0.556, 2.949, 9.137], [3.469, 4.04, 6.895], [2.749, 6.896, 16.238], [7.447, 10.14, 6.922], [5.118, 9.46, 14.752], [4.931, 3.109, 14.028], [5.11, 0.289, 12.432], [2.281, 2.174, 12.547], [1.982, 5.298, 9.874], [3.98, 4.497, 8.4], [5.157, 0.792, 7.753], [1.989, 3.111, 11.225], [6.52, 9.088, 16.917], [3.814, 10.174, 11.586], [7.414, 4.981, 6.859], [8.153, 8.53, 10.674], [9.229, 7.305, 10.792], [7.77, 6.505, 20.56], [7.882, -0.189, 19.038], [7.615, 1.219, 20.518], [5.668, 4.646, 17.581], [0.9, 2.216, 18.866], [6.028, 7.787, 20.986], [6.031, -0.125, 20.734], [2.615, -0.13, 20.408], [4.688, -0.155, 18.606], [9.523, 2.106, 20.888], [2.518, 9.299, 24.642], [4.634, 7.504, 18.77], [2.516, 2.615, 23.117], [2.535, 3.531, 19.073], [6.015, 7.864, 23.122], [4.188, 5.561, 16.49], [4.266, 6.46, 22.636], [5.974, 2.406, 20.988], [9.517, 9.295, 24.647], [7.766, 8.982, 22.83], [2.515, 1.239, 24.589], [0.373, 7.352, 18.677], [2.466, 7.269, 20.864], [4.268, -0.05, 24.214], [9.378, 8.799, 18.727], [9.721, 3.536, 19.071], [2.516, 6.489, 24.592], [0.766, 8.982, 22.826], [0.769, 6.461, 22.635], [4.292, 2.376, 18.881], [0.766, 3.732, 22.824], [6.016, 2.616, 23.117], [7.767, -0.052, 24.215], [2.514, 4.047, 24.643], [7.765, 6.462, 22.636], [9.42, 1.056, 15.948], [4.265, 1.211, 22.633], [7.767, 5.199, 24.215], [0.769, 1.21, 22.631], [9.516, 2.615, 23.116], [9.497, 7.715, 20.984], [6.018, 4.044, 24.646], [7.72, 7.604, 18.907], [4.266, 5.199, 24.217], [7.768, 1.211, 22.632], [6.061, 8.996, 19.086], [0.767, 5.198, 24.214], [9.517, 6.486, 24.589], [0.975, 1.009, 20.532], [4.267, 3.733, 22.828], [6.205, 5.287, 20.502], [9.516, 7.865, 23.121], [2.676, 4.372, 17.305], [4.27, 8.985, 22.825], [9.516, 1.235, 24.585], [3.882, 4.764, 19.888], [2.518, 7.865, 23.119], [4.29, 0.92, 20.381], [0.767, -0.05, 24.213], [9.558, 9.004, 16.78], [4.374, 6.558, 20.49], [2.57, 2.407, 20.971], [6.016, 9.293, 24.651], [7.642, 2.71, 19.041], [9.517, 4.045, 24.644], [10.559, 10.075, 19.583], [5.753, 3.78, 19.294], [9.159, 5.181, 20.142], [0.615, 6.476, 20.443], [6.018, 1.233, 24.584], [7.767, 3.733, 22.827], [6.014, 6.484, 24.592], [5.526, 6.917, 15.605], [1.001, 4.686, 19.7], [5.696, 2.526, 10.705], [9.677, 9.656, 14.198], [5.548, 6.252, 12.946], [2.531, 8.971, 17.928], [4.312, 4.261, 14.962], [9.662, 4.019, 17.254], [9.071, 2.711, 13.948], [1.814, 8.308, 13.697], [10.191, 4.694, 10.774], [7.044, 1.21, 16.909], [0.4, 6.024, 16.362], [2.191, 2.004, 16.012]]}, "run_times": ["melt and quench of 2 cells with the learned potential PET-MAD, 64 runs (158 atoms): 2,030 to 7,822 s each on 4 vCPUs (AMD EPYC, Intel Xeon).", "r²SCAN relaxation, 126 runs (158 atoms): 132 to 1,208 s each on 16 vCPUs (AMD EPYC, Intel Xeon).", "HSE06 single point, 4 runs (158 atoms): 403 to 913 s each on 16 vCPUs (AMD EPYC, Intel Xeon)."]}